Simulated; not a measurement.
{"formula": "LiGeSe2", "space_group": "P-1", "property": "point defect", "of": {"defect": "O on Se's site", "site": ["Se", "2i", 0.2438, 0.0181, 0.7482]}, "method": {"name": "r²SCAN supercell at one k-point, searched from several starting structures in PBEsol, corrected for its size, and set against HSE06's band edges", "program": "VASP 6.6.1, with our DFT code for the band edges and the permittivity, and pydefect 0.10.1 for the correction"}, "notes": ["An electron that might trap itself beside it wasn't sought. Only the nearest neighbours are listed, so longer bonds may be left out.", "The remaining notes are on the crystal's structure and ground state.", "The gap in r²SCAN is typically 20 to 30% too narrow, by our tests."], "caution": "Some of these results are doubtful; see the notes after them.", "structure": {"cell": {"a": 6.873, "b": 8.739, "c": 10.722, "alpha": 74.21, "beta": 76.09, "gamma": 68.93}, "sites": [["Li", "1a", 0, 0, 0], ["Li", "1f", 0.5, 0, 0.5], ["Li", "2i", 0.0093, 0.3525, 0.6913], ["Li", "2i", 0.4697, 0.3136, 0.176], ["Ge", "2i", 0.0405, 0.0275, 0.2948], ["Ge", "2i", 0.0521, 0.742, 0.5962], ["Ge", "2i", 0.0674, 0.616, 0.947], ["Se", "2i", 0.231, 0.3289, 0.4197], ["Se", "2i", 0.2391, 0.1417, 0.0957], ["Se", "2i", 0.2438, 0.0181, 0.7482], ["Se", "2i", 0.2605, 0.6643, 0.0712], ["Se", "2i", 0.2735, 0.5305, 0.7441], ["Se", "2i", 0.2945, 0.7849, 0.3965]], "relaxed_in": "r²SCAN", "starting_structure": "a measured one from the Crystallography Open Database"}, "values": {"stable_charges": null, "transition_levels": null, "formation_energy_with_fermi_level_at_valence_band_top_eV": null, "formation_energy_with_fermi_level_in_mid_gap_eV": null}, "ground_state": {"method": "r²SCAN", "program": "our DFT code", "energy_above_hull_meV_per_atom": 0, "magnetic_order": "none"}, "notes_on_the_results": {"notes": ["Charges from +2 to −2 were calculated, in a supercell of 72 atoms whose images lie 11.8 Å apart. There, at one mean-value k-point, away from Γ, VASP relaxed 19 defect structures with PBEsol, and then, with r²SCAN, the best at each charge that the defect held. A relaxation stops, often at its first step in the second functional, once it is predicted to gain under 4 meV more in the first or 8 meV in the second, and that gain is counted. One that runs out of steps may have up to 50 meV left. The size correction (after Kumagai and Oba) uses a static permittivity of 11 to 22 by axis. Of three sites it is on the one that is lowest at a charge of 0, by 0.04 and 0.21 eV in PBEsol. Its other charges were started only there, and on another site its levels may differ. Of the six sites that Se has, only three were calculated.", "The band edges are HSE06's, by our DFT code, 2.1 eV apart. Aligned by the mean electrostatic potential, HSE06's valence-band top lies 0.30 eV below r²SCAN's, and its conduction-band bottom 0.20 eV above r²SCAN's, whose gap is 1.56 eV with the supercell's settings. Unless it is said below, a deep level stays put while those edges move, so its depth changes by that edge's shift.", "The defect's levels aren't settled, since at a charge of +2 the whole cell rearranged. Started from the same rearrangement, the perfect supercell gains nothing that matters in PBEsol, so the rearrangement is the defect's own, and reaches too far for this cell.", "The study goes on without counting those runs of the defect, so none of the numbers below is settled. As the Fermi level rises through the gap, the defect's charge goes from +1 to 0, then −2. (+1/0) lies 0.58 eV above the valence-band top and 1.48 eV below the conduction-band bottom: its hole traps itself on a pair of Se that were 3.80 Å apart. That comes from the closed shell's own orbital, counted from the band edge, which avoids the self-interaction that spreads such a carrier. This level moves with that edge, so HSE06's shift is no part of its depth. This study doesn't try the perfect crystal, which may trap a hole as deeply by itself. (0/−2) lies 1.90 eV above the valence-band top and 0.17 eV below the conduction-band bottom. It takes more than one electron at once (negative U), and there the charge −1 lies 0.52 eV higher.", "At a charge of 0, it has 1 Ge at 1.78 Å and 3 Li at 1.94 to 2.06 Å, where Se had 1 Ge at 2.30 Å and 1 Li at 2.76 Å, and lies 0.7 Å off the site, and one Li atom has moved 1.3 Å towards the defect's site. At a charge of −2, it has 1 Ge at 1.76 Å and 2 Li at 1.85 to 1.87 Å, where Se had 1 Ge at 2.30 Å and 1 Li at 2.76 Å (of which 1 Li is now 4.12 Å away), and lies 1.0 Å off the site, and one Ge atom has moved 1.1 Å towards the defect's site. At a charge of +1 the defect has the trapped hole. It is shared by two Se, which close from 3.80 to 3.14 Å and hold 43% and 40% of its orbital.", "Formation energy, not settled: 0.76 eV with the Fermi level in mid-gap (0.18 eV at the valence-band top and 0.42 eV at the conduction-band bottom), under the conditions of growth that favour the defect most, with chemical potentials, counted from the elements at 0 K, of −2.91 eV for O and −0.48 eV for Se, in equilibrium with elemental Ge, solid GeSe₂ from the Materials Project and solid Li₂GeO₃ from the Materials Project.", "At a charge of +1 the defect can capture an electron from the conduction-band bottom, which frees 1.48 eV. Its luminescence isn't settled, since its levels aren't, so these numbers are only for information. The atoms then move, by 5.8 amu^½ Å in mass-weighted distance, and give 0.87 eV to phonons, so the emission peaks at 0.61 eV. Of that relaxation, 0.16 eV is the correction for the cell's size, mostly for the ions' polarisation beyond it. The motion and its forces are only those within the cell. By the forces that set off that motion, the phonons' mean energy is 24 meV, and so the Huang–Rhys factor is 36. That makes the band 0.34 eV wide at half its height in the cold, and 0.52 eV at 300 K. The two states' parabolas cross 0.11 eV up, which is the classical barrier to capture without light. Any error in HSE06's gap passes into these energies.", "At a charge of +2 at least one starting structure didn't settle, or rearranged the whole cell, and is left out. That near the conduction-band bottom, and at so high a charge, (0/−2) may not lie in the gap at all, given the error of the correction for the cell's size.", "These further numbers aren't settled. Another state at a charge of +2 isn't counted, since the whole cell rearranged. If it is counted, then by r²SCAN's own states, at +2, +1, 0, −1 and −2, without the trapped one, (+2/0) lies 0.49 eV above the valence-band top."], "on_the_method": {"known_error": "This sort of defect wasn't checked systematically, but donors' levels deeper than 0.1 eV were 0.4 eV from measured ones on average, and anion vacancies' 0.6 eV; formation energies were 0.5 eV off for Schottky and Frenkel pairs, nearly all in halides, and a like calculation of neutral oxygen vacancies was 0.8 eV off."}}, "run_times": {"this_property": ["Our DFT code, r²SCAN single point (24 atoms, 18 k-points): 18 s on 4 vCPUs (AMD EPYC).", "Our DFT code, HSE06 single point with band energies (24 atoms, 18 k-points, bands at 4 k-points): 3.5 min on 32 vCPUs (AMD EPYC).", "Our DFT code, r²SCAN single point with band energies (24 atoms, 48 k-points, bands at 4 k-points): 17 s on 16 vCPUs (AMD EPYC).", "Our DFT code, r²SCAN DFPT Γ-point phonons, permittivity and Born charges with their ground state (24 atoms, 30 k-points, further k-points of its own for the field's response): 5.2 min on 16 vCPUs (AMD EPYC).", "Our DFT code, r²SCAN DFPT Γ-point phonons with their ground state (24 atoms, 120 k-points): 8.8 min on 16 vCPUs (AMD EPYC).", "pydefect, finite-size charge corrections, 32 runs: 2 to 7 s each on 4 vCPUs (AMD EPYC), summing to 1.8 min.", "Its runs, timed or not, include those on the perfect crystal, and any on an element, but not those behind its hull of competing phases."]}}